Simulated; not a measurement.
{"formula": "PbIn2O5", "space_group": "Cmcm", "property": "effective masses", "method": {"name": "r²SCAN without spin–orbit coupling or phonons, as the bare bands' conductivity masses, averaged over each edge's carriers at 300 K", "program": "The DFT code and BoltzTraP2 26.3.1"}, "notes": ["A carrier's mass is the harmonic mean over directions.", "The distance to the next band is the least at one k-point, among the states within 0.1 eV of the edge.", "Coordinates of k are in the reciprocal axes of the conventional cell.", "The remaining notes are on the crystal's structure and ground state.", "The gap of an oxide of Zn, Cd, In or tetravalent Sn in r²SCAN is often half the real one."], "caution": "Some of these results are doubtful; see the notes after them.", "structure": {"cell": {"a": 4.089, "b": 10.869, "c": 10.762}, "sites": [["Pb", "4c", 0, 0.1829, 0.25], ["In", "8f", 0, 0.1392, 0.5644], ["O", "4c", 0, 0.7628, 0.25], ["O", "8f", 0, 0.0476, 0.112], ["O", "8f", 0, 0.3002, 0.0773]], "relaxed_in": "r²SCAN", "starting_structure": "a calculated one from the Alexandria database"}, "values": {"electron_mass_mₑ": 0.19, "electron_masses_by_direction_mₑ": {"along c": 0.16, "along b": 0.21, "along a": 0.23}, "electron_density_of_states_mass_mₑ": 0.19, "effective_density_of_conduction_states_at_300_K_per_cm3": 2.1e+18, "conduction_bottom_at": "Γ", "distance_to_the_next_conduction_band_eV": 1.92, "hole_mass_mₑ": 1.1, "hole_masses_by_direction_mₑ": {"along c": 0.39, "along b": 6.5, "along a": 42}, "hole_density_of_states_mass_mₑ": 4.9, "effective_density_of_valence_states_at_300_K_per_cm3": 2.7e+20, "valence_top_at": "zone-boundary point k = (0, 1, 0)", "distance_to_the_next_valence_band_eV": 0.15}, "ground_state": {"method": "r²SCAN", "program": "dft", "energy_above_hull_meV_per_atom": 43, "magnetic_order": "none"}, "notes_on_the_results": {"notes": ["The gap of these bands, 0.81 eV, is well under HSE06's with spin–orbit coupling, 1.58, so a light band's mass is probably too light."], "on_the_method": {"known_error": "These bands' gap is far from HSE06's, which our tests don't cover, and a light band's mass can then be off by a factor of two or more."}}, "run_times": {"this_property": ["r²SCAN single point with band energies, 6 runs (16 atoms, 96 k-points): from 14 s (bands at 56 k-points) to 44 s (bands at 320 k-points) on 16 vCPUs (Intel Xeon), summing to 2.4 min.", "BoltzTraP2, band interpolation and Boltzmann transport (16 atoms, 6 bands, 804 irreducible k-points): 40 s on 4 vCPUs (AMD EPYC).", "Together these used 41 vCPU-minutes."]}}